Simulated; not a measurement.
{"material": "amorphous C₇₂Si₂₁H₇ at 1.979 g/cm³", "family": "covalent amorphous films", "design": {"base": "C", "second": "H", "second_percent": 7, "third": "Si", "third_percent": 21, "fourth": null, "fourth_percent": 0, "packing": 70}, "nominal_atomic_percent": {"C": 72.0, "H": 7.0, "Si": 21.0}, "method": "One cell of this glass, which learned potentials quenched from the melt and DFT then relaxed. One cell's values scatter about the glass's. Springs hindered gas molecules from forming while it was hot, and where there is Si they also hinder any O from bonding to C or H. The density is an input. So fast a quench leaves far more dangling bonds than a real film has, and the composition may really crystallise or unmix. VASP then calculated the cells in r²SCAN+rVV10 at one k-point, without spin. A cell counts as relaxed if no force is over 0.15 eV/Å. A learned potential proposes how the ions follow a strain or a field, and directions in which it slides are pinned. That can leave one cell's modulus a fifth too high. The moduli are Voigt's averages, an upper bound. Neighbours are counted within 0.4 Å of the sum of their covalent radii but not across four-membered rings, and their means are over the atoms other than hydrogen. The mean bond length averages each kind of bond's median, and leaves out bonds to hydrogen. The formation energy is from the elements' crystals and molecules, whose runs had their own cutoff and k-meshes, with no correction. The electrons' responses are plain r²SCAN's. The spectrum is of independent electrons on a finer mesh, with the empty bands raised by HSE06's shift. The index is at 633 nm, from ε∞ in a finite field, with that spectrum's dispersion. A defect's absorption can pull a cell's index below √ε∞.", "check_against_measurements": {"summary": "Against measurements on deposited films, at their measured densities, this method's mean error, and its root-mean-square error in a change, were: Young's modulus 15% high and 31% (9 cases, and 4 with no value); index 31% high and 76% (10 cases, and 7 with no value); dielectric constant κ 4% low and 23% (13 cases, and 1 with no value). Over amorphous materials of all sorts, they were 1% high and 2% for 50 bond lengths, and 1% high and 13% for 53 coordination numbers. The index did no better than predicting no change. No formation energy or thermal conductivity was compared.", "properties": {"Young's modulus": {"bar": "missed, with an error in a change of 31%, against a bar of 22% and 143% for predicting no change", "least_change_taken_as_resolved": "37%"}, "dielectric constant κ": {"bar": "missed, with an error in a change of 23%, against a bar of 15% and 40% for predicting no change", "least_change_taken_as_resolved": "27%"}, "mean bond length": {"bar": "missed, with an error in a change of 2.7% among films, against a bar of 2% and 22% for predicting no change", "least_change_taken_as_resolved": "4%"}, "mean coordination number": {"bar": "missed, with an error in a change of 13% (15% among films), against a bar of 10% and 69% for predicting no change", "least_change_taken_as_resolved": "17%"}}, "failed": {"refractive index": "an error in a change of 76%, against a bar of 3.5% and 18% for predicting no change"}}, "atoms_in_the_cell": {"C": 74, "H": 6, "Si": 22}, "density_g_per_cm3": 1.979, "youngs_modulus_gpa": 159.569, "mean_coordination": 3.292, "mean_bond_length_angstrom": 1.697, "formation_energy_ev_per_atom": 0.485, "pressure_gpa": -1.971, "bulk_modulus_gpa": 104.325, "shear_modulus_gpa": 64.08, "failures": [], "structure_from_the_learned_potential": {"cubic_cell_side_angstrom": 10.827, "positions_angstrom": {"C": [[8.955, 6.685, 9.992], [9.551, 2.1, 1.63], [2.949, 8.528, 3.894], [5.607, 6.14, 2.922], [4.026, 10.379, 2.644], [0.789, 2.926, 2.562], [6.984, 2.742, 4.636], [0.991, 7.635, 5.34], [1.856, 5.306, 5.99], [10.113, 5.108, 7.269], [1.629, 3.236, 3.695], [9.529, 7.964, 9.902], [2.2, 8.39, 5.052], [2.593, 4.432, 3.69], [7.263, 7.675, 3.529], [8.348, 1.496, 1.447], [2.092, 4.169, 0.711], [10.177, 10.318, 8.186], [8.406, 5.205, 5.077], [2.85, 5.154, 4.886], [7.487, 5.098, 3.994], [5.056, 4.876, 2.734], [7.408, 3.041, 9.693], [7.38, 10.789, 9.442], [9.333, 6.298, 5.276], [4.968, 7.46, 2.945], [4.175, 2.622, 1.303], [0.679, 1.182, 4.748], [7.585, 6.368, 9.757], [10.485, 1.022, 3.713], [4.828, 6.268, 6.121], [1.486, 10.375, 6.684], [7.598, 10.379, 2.899], [5.379, 0.023, 2.679], [0.892, 6.331, 0.032], [6.094, 8.417, 3.192], [10.635, 8.384, 5.019], [10.462, 2.007, 2.729], [0.152, 5.017, 8.427], [7.645, 2.867, 5.851], [3.637, 4.643, 2.532], [1.402, 4.527, 8.28], [8.493, 8.324, 3.876], [3.557, 7.535, 3.054], [9.886, 10.467, 3.872], [6.3, 9.805, 2.988], [6.943, 6.255, 3.414], [7.442, 0.861, 2.343], [3.37, 3.732, 1.426], [1.801, 5.709, 0.83], [4.553, 10.502, 0.303], [0.955, 3.389, 1.263], [5.837, 3.685, 2.772], [0.693, 10.802, 5.5], [9.467, 7.634, 4.663], [0.868, 6.394, 5.918], [3.656, 10.057, 1.377], [0.703, 9.713, 7.866], [10.355, 5.975, 6.204], [3.533, 9.838, 3.898], [8.373, 4.132, 6.013], [5.372, 2.511, 2.14], [7.676, 1.937, 6.912], [10.698, 9.821, 4.825], [6.887, 3.802, 3.75], [6.032, 1.2, 2.323], [8.724, 9.733, 3.459], [3.496, 10.326, 5.162], [1.986, 4.343, 6.957], [4.032, 5.734, 5.343], [1.552, 2.349, 4.789], [2.591, 9.456, 5.997], [9.076, 4.221, 7.206], [1.409, 8.771, 8.596]], "H": [[3.884, 0.47, 5.429], [4.115, 2.888, 5.736], [6.409, 1.85, 4.442], [2.733, 9.524, 1.16], [9.813, 0.001, 7.286], [0.905, 9.076, 0.43]], "Si": [[10.328, 3.075, 0.235], [4.526, 10.419, 8.007], [2.588, 0.892, 7.596], [4.074, 1.405, 10.706], [1.91, 1.575, 9.671], [8.668, 9.356, 8.992], [10.259, 1.313, 9.299], [2.72, 2.746, 6.232], [6.76, 4.774, 9.973], [3.101, 8.55, 7.723], [4.765, 6.788, 7.846], [2.618, 6.128, 2.396], [6.569, 0.762, 7.794], [5.757, 9.825, 9.942], [8.068, 1.418, 10.416], [4.614, 4.65, 9.053], [2.46, 3.85, 9.673], [8.686, 2.75, 8.242], [0.554, 8.086, 10.204], [6.65, 7.779, 8.95], [10.309, 5.357, 10.134], [5.617, 2.485, 9.079]]}}, "structure_relaxed_by_dft": {"cubic_cell_side_angstrom": 10.827, "positions_angstrom": {"C": [[8.947, 6.703, 9.99], [9.481, 2.222, 1.705], [2.936, 8.562, 3.863], [5.6, 6.108, 2.927], [3.963, 10.352, 2.62], [0.764, 2.981, 2.606], [6.94, 2.744, 4.701], [0.993, 7.637, 5.342], [1.851, 5.272, 6.004], [10.134, 5.105, 7.29], [1.649, 3.211, 3.718], [9.511, 7.984, 9.903], [2.193, 8.395, 5.026], [2.646, 4.332, 3.753], [7.275, 7.647, 3.455], [8.321, 1.58, 1.476], [2.075, 4.154, 0.703], [10.169, 10.283, 8.142], [8.411, 5.193, 5.107], [2.804, 5.136, 4.856], [7.467, 5.098, 4.042], [5.029, 4.855, 2.769], [7.433, 3.026, 9.703], [7.358, 10.786, 9.479], [9.344, 6.292, 5.282], [4.986, 7.437, 2.873], [4.138, 2.617, 1.327], [0.679, 1.161, 4.737], [7.571, 6.371, 9.779], [10.454, 1.042, 3.725], [4.725, 6.315, 6.119], [1.477, 10.362, 6.671], [7.552, 10.345, 2.783], [5.327, 10.74, 2.175], [0.863, 6.356, 10.811], [6.118, 8.369, 2.979], [10.619, 8.383, 5.009], [10.417, 2.078, 2.788], [0.169, 5.008, 8.453], [7.656, 2.856, 5.886], [3.589, 4.658, 2.54], [1.417, 4.501, 8.305], [8.475, 8.319, 3.844], [3.56, 7.587, 3.0], [9.824, 10.487, 3.884], [6.307, 9.717, 2.649], [6.943, 6.238, 3.427], [7.384, 0.879, 2.307], [3.331, 3.713, 1.446], [1.833, 5.739, 0.706], [4.774, 10.557, 0.653], [0.899, 3.471, 1.301], [5.811, 3.673, 2.814], [0.684, 10.783, 5.481], [9.458, 7.627, 4.655], [0.887, 6.403, 5.943], [3.554, 10.028, 1.365], [0.68, 9.697, 7.84], [10.371, 5.976, 6.218], [3.547, 9.872, 3.911], [8.402, 4.111, 6.03], [5.355, 2.505, 2.164], [7.695, 1.919, 6.942], [10.664, 9.82, 4.816], [6.852, 3.796, 3.812], [6.031, 1.224, 2.261], [8.676, 9.736, 3.44], [3.518, 10.325, 5.185], [1.975, 4.306, 6.967], [3.959, 5.826, 5.284], [1.568, 2.309, 4.797], [2.595, 9.441, 5.993], [9.105, 4.207, 7.229], [1.414, 8.776, 8.601]], "H": [[3.912, 0.452, 5.507], [4.108, 2.89, 5.748], [6.367, 1.845, 4.522], [2.658, 9.562, 0.969], [9.819, 0.022, 7.27], [0.81, 9.099, 0.459]], "Si": [[10.252, 3.173, 0.28], [4.531, 10.4, 8.073], [2.601, 0.86, 7.605], [4.144, 1.401, 10.741], [1.985, 1.466, 9.706], [8.648, 9.371, 8.974], [10.286, 1.37, 9.431], [2.717, 2.707, 6.25], [6.796, 4.756, 9.957], [3.095, 8.539, 7.721], [4.756, 6.786, 7.872], [2.899, 6.27, 2.035], [6.583, 0.709, 7.807], [5.763, 9.823, 9.998], [8.125, 1.393, 10.428], [4.629, 4.611, 9.06], [2.466, 3.79, 9.672], [8.73, 2.733, 8.271], [0.532, 8.136, 10.18], [6.613, 7.783, 8.991], [10.264, 5.362, 10.139], [5.653, 2.447, 9.091]]}}, "run_times": ["melt and quenches on learned NEPs in LAMMPS, and an anneal on PET-MAD-S 1.6, 6 runs (102 to 106 atoms): 3,799 to 5,670 s each on 4 vCPUs (AMD EPYC).", "r²SCAN+rVV10 relaxation in VASP, 6 runs (102 to 106 atoms): 407 to 1,480 s each on 16 vCPUs (AMD EPYC, Intel Xeon).", "r²SCAN response to a field in VASP, 2 runs (106 atoms): 1,440 to 3,222 s each on 16 vCPUs (AMD EPYC, Intel Xeon).", "a step, with no result, 2 runs: 7,847 to 11,331 s each on 16 vCPUs (AMD EPYC).", "r²SCAN+rVV10 force constants in VASP, 2 runs (106 atoms): 597 to 1,168 s each on 16 vCPUs (AMD EPYC).", "r²SCAN+rVV10 elastic constants in VASP, 6 runs (102 to 106 atoms): 700 to 1,260 s each on 16 vCPUs (AMD EPYC, Intel Xeon).", "HSE06 levels in VASP, 4 runs (102 to 106 atoms): 98 to 134 s each on 16 vCPUs (AMD EPYC, Intel Xeon).", "r²SCAN optical spectrum in VASP, 4 runs (102 to 106 atoms): 359 to 584 s each on 16 vCPUs (AMD EPYC, Intel Xeon).", "r²SCAN response to a field in VASP, with no result, 2 runs: 80 to 101 s each on 16 vCPUs (AMD EPYC)."]}